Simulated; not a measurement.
{"material": "amorphous Si₉₁Mg₉ oxynitride with 60% N", "family": "silicate glasses and oxynitrides", "design": {"base": "Si", "second": "Mg", "second_percent": 9, "third": null, "third_percent": 0, "fourth": null, "fourth_percent": 0, "nitrogen": 60}, "nominal_atomic_percent": {"Mg": 3.64, "N": 35.7, "O": 23.8, "Si": 36.85}, "method": "The learned potential PET-MAD-S 1.6 cooled 6 melts of about 101 atoms (starting temperature 3800 to 4200 K) at 84 to 93 K/ps, with its pressure corrected to DFT's, to 45% of their starting temperature, and then to 300 K in a few ps. r²SCAN+rVV10 then relaxed each glass's atoms and volume at 0 K. Springs kept the hot anions from pairing. So fast a quench leaves more disorder than a real glass has, and the composition may really crystallise or unmix. VASP then calculated the cells in r²SCAN+rVV10 at one k-point, without spin. A cell counts as relaxed if no force is over 0.15 eV/Å. A learned potential proposes how the ions follow a strain or a field, and directions in which it slides are pinned. That can leave one cell's modulus a fifth too high. The moduli are Voigt's averages, an upper bound. Neighbours are counted within 1.32 times the cation's usual distance to its three nearest anions, and their means are over the cations. The mean bond length averages each kind of bond's median. The formation energy is from the elements' crystals and molecules, whose runs had their own cutoff and k-meshes, with no correction. The electrons' responses are plain r²SCAN's. The spectrum is of independent electrons on a finer mesh, with the empty bands raised by HSE06's shift. Tauc's line is fitted where α is 30,000 to 200,000 per cm, and no gap is given where it ends well below the cells' lowest transitions. The index is at 633 nm, from ε∞ in a finite field, with that spectrum's dispersion.", "check_against_measurements": {"summary": "Against measurements on dense films and bulk glasses of oxides and oxynitrides, this method's mean error, and its root-mean-square error in a change, were: density 1% low and 5% (45 cases); Young's modulus 18% low and 21% (29 cases); index 1% high and 3% (34 cases); dielectric constant κ 3% low and 37% (76 cases); Tauc gap 13% low and 23% (31 cases, and 1 with no value). Over amorphous materials of all sorts, they were 1% high and 2% for 50 bond lengths, and 1% high and 13% for 53 coordination numbers. No formation energy or thermal conductivity was compared.", "properties": {"density": {"bar": "met", "least_change_taken_as_resolved": "12%"}, "Young's modulus": {"bar": "missed, with an error in a change of 21% (23% among films), against a bar of 11% and 64% for predicting no change", "least_change_taken_as_resolved": "26%"}, "refractive index": {"bar": "missed, with an error in a change of 4.1% among films, against a bar of 3.5% and 19% for predicting no change", "least_change_taken_as_resolved": "7%"}, "dielectric constant κ": {"bar": "missed, with an error in a change of 37% (45% among films), against a bar of 15% and 90% for predicting no change", "least_change_taken_as_resolved": "57%"}, "Tauc gap": {"bar": "missed, with an error in a change of 23%, against a bar of 9% and 39% for predicting no change", "least_change_taken_as_resolved": "26%"}, "mean bond length": {"bar": "missed, with an error in a change of 2.7% among films, against a bar of 2% and 22% for predicting no change", "least_change_taken_as_resolved": "4%"}, "mean coordination number": {"bar": "missed, with an error in a change of 13% (15% among films), against a bar of 10% and 69% for predicting no change", "least_change_taken_as_resolved": "17%"}}}, "density_g_per_cm3": {"mean": 2.835, "standard_error": 0.035, "cells": 6}, "youngs_modulus_gpa": {"mean": 177.769, "standard_error": 7.807, "cells": 6}, "refractive_index": {"mean": 1.838, "standard_error": 0.011, "cells": 4}, "static_dielectric_constant": {"mean": 7.376, "standard_error": 0.116, "cells": 4}, "tauc_gap_ev": {"mean": 4.96, "standard_error": 0.202, "cells": 4}, "mean_coordination": {"mean": 4.078, "standard_error": 0.03, "cells": 6}, "mean_bond_length_angstrom": {"mean": 1.747, "standard_error": 0.005, "cells": 6}, "formation_energy_ev_per_atom": {"mean": -1.726, "standard_error": 0.005, "cells": 6}, "reuss_lower_bound_on_youngs_modulus_gpa": 171.981, "neighbours": {"Mg": {"N": {"number": 2.591, "median_distance_angstrom": 2.128}, "O": {"number": 2.0, "median_distance_angstrom": 2.077}}, "N": {"Mg": {"number": 0.264, "median_distance_angstrom": 2.128}, "Si": {"number": 2.847, "median_distance_angstrom": 1.736}}, "O": {"Mg": {"number": 0.306, "median_distance_angstrom": 2.077}, "Si": {"number": 1.965, "median_distance_angstrom": 1.643}}, "Si": {"N": {"number": 2.758, "median_distance_angstrom": 1.736}, "O": {"number": 1.269, "median_distance_angstrom": 1.643}}}, "spectrum": {"note": "Near and below the gap it includes the defect states that so fast a quench leaves.", "photon_energy_ev": [4.0, 4.5, 5.0, 5.5, 6.0, 6.5, 7.0, 7.5, 8.0], "epsilon_2": [0.0, 0.004, 0.043, 0.168, 0.331, 0.62, 1.092, 1.506, 2.07]}, "notes_on_the_results": {"remarks": ["HSE06's highest filled and lowest empty levels at Γ, which may be a defect's, lie 4.78, 4.64, 4.52, 4.51 eV apart in the cells. It puts the six levels on each side of the gap 0.96 eV further apart, on average, than r²SCAN does.", "Tauc's line is fitted to the cells' mean r²SCAN spectrum of independent electrons, raised by that much, where α is 30,000 to 200,000 cm⁻¹. α first reaches 10,000 cm⁻¹ at 5.25 eV and 100,000 cm⁻¹ at 6.55 eV.", "The cells' own indices are 1.828, 1.836, 1.868, 1.819, and those cells' mean density is 2.848 g/cm³."]}, "run_times": ["melt and quench on the learned potential PET-MAD-S 1.6 (with VASP's single points, to correct its pressure), 6 runs (99 to 102 atoms): 6,723 to 10,275 s each on 4 vCPUs (AMD EPYC).", "r²SCAN+rVV10 relaxation in VASP, 6 runs (99 to 102 atoms): 279 to 562 s each on 16 vCPUs (AMD EPYC).", "r²SCAN response to a field in VASP, 4 runs (99 to 101 atoms): 363 to 1,032 s each on 16 vCPUs (AMD EPYC, Intel Xeon).", "r²SCAN+rVV10 force constants in VASP, 4 runs (99 to 101 atoms): 396 to 660 s each on 16 vCPUs (AMD EPYC, Intel Xeon).", "r²SCAN+rVV10 elastic constants in VASP, 6 runs (99 to 102 atoms): 526 to 749 s each on 16 vCPUs (AMD EPYC, Intel Xeon).", "HSE06 levels in VASP, 4 runs (99 to 101 atoms): 87 to 167 s each on 16 vCPUs (AMD EPYC, Intel Xeon).", "r²SCAN optical spectrum in VASP, 4 runs (99 to 101 atoms): 333 to 363 s each on 16 vCPUs (AMD EPYC, Intel Xeon)."]}